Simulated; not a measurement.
{"formula": "PbPu(HF2)2F4", "space_group": "C2/m", "property": "relaxed structure and formation energy", "method": {"name": "r²SCAN", "program": "dft", "known_error": "On compounds of Pa to Cm in our tests, with or without rVV10, it missed over 50 measured formation enthalpies by 0.07 to 0.08 eV per atom and 147 volumes by 2.2% on average."}, "notes": ["The values with spin–orbit coupling rest on a further run, with no atom moved and the spins started along c. All the others leave it out. With Pa to Cm we haven't tested the coupling's effect on the formation energy against measurement, and it can differ much between functionals and between programs.", "The hull is built from a list of measured and predicted phases of these elements, in the same method. Most of those were relaxed by a learned potential and then loosely by DFT, which in a few left the potential's cell as it was.", "In our tests the cohesive energies of Th to Cm missed by up to 1 eV per atom.", "Without spin–orbit coupling, which lowers free atoms of Tl, Pb, Bi and Po, the cohesive energy is too high.", "The density takes Pu's mass number as 244.", "A label such as F1 counts that element's sites, in the structure's order.", "Our list of phases has no other structure of this formula, so none was compared.", "A partly filled 5f shell has several states in r²SCAN, and a calculation can end in one that is up to 0.1 eV per atom above the lowest, with another gap and another ranking of the magnetic orders.", "The moments on plutonium are the spins alone, without the orbital moment, which opposes the spin and is usually as large or larger. The real moments on plutonium, and their order, may be quite different, or they may vanish.", "Plutonium has no stable isotope, so this crystal is radioactive.", "With spin–orbit coupling a gap in r²SCAN is usually too narrow, so it needn't be nearer the real one than the gap without.", "r²SCAN can choose the wrong magnetic order, or give one to a crystal that really has none."], "caution": "Some of these results are doubtful; see the notes after them.", "values": {"formation_energy_eV_per_atom": -2.771, "energy_above_hull_meV_per_atom": 56, "cohesive_energy_eV_per_atom": 4.25, "band_gap_eV": 1.49, "gap_is_direct": false, "least_direct_gap_eV": 1.56, "density_g_per_cm3": 5.83, "volume_Å3_per_atom": 14.36, "magnetic_order": "ferromagnetic", "kind_of_order_is_decided_in_this_method": false, "net_moment_μB_per_formula_unit": 4.0, "formation_energy_with_spin_orbit_eV_per_atom": -2.747, "band_gap_with_spin_orbit_eV": 1.38, "dimensions_of_bonding": 3, "is_polar": false, "nearest_neighbours_Å": {"H–F": 1.1, "Pu–F": 2.14, "Pb–F": 2.48}, "neighbours": {"Pb": "8 F (4 at 2.48, 2 at 2.49 and 2 at 2.83 Å)", "Pu": "8 F (2 at 2.14, 4 at 2.30 and 2 at 2.42 Å) [distorted PuF₈ cube]", "H": "2 F at 1.10 and 1.17 Å (177° apart)", "F1": "1 Pu at 2.14 Å and 1 Pb at 2.49 Å", "F2": "1 H at 1.10 Å, 1 Pu at 2.42 Å and 1 Pb at 2.83 Å", "F3": "1 H at 1.17 Å and 2 Pb at 2.48 Å (Pb–F–Pb 104°)", "F4": "2 Pu at 2.30 Å (117° apart)"}, "shortest_distances_of_other_pairs_Å": {"Pb–Pb": 3.91, "Pu–Pu": 3.91}, "lowest_mixture_of_other_formulas": [{"formula": "Pb(HF2)2", "space_group": "Fddd", "share_of_atoms": 0.583, "formation_energy_eV_per_atom": -2.064, "structure_is_from": "OQMD"}, {"formula": "PuF4", "space_group": "C2/c", "share_of_atoms": 0.417, "formation_energy_eV_per_atom": -3.897, "structure_is_from": "the Materials Project"}], "energy_above_that_mixture_meV_per_atom": 56}, "structure": {"cell": {"a": 12.285, "b": 3.911, "c": 8.393, "beta": 121.26}, "sites": [["Pb", "2a", 0, 0, 0], ["Pu", "2c", 0, 0, 0.5], ["H", "4i", 0.2506, 0, 0.8749], ["F", "4i", 0.0931, 0, 0.3437], ["F", "4i", 0.1493, 0, 0.8328], ["F", "4i", 0.3561, 0, 0.9102], ["F", "4i", 0.3863, 0, 0.3969]], "relaxed_in": "r²SCAN", "before_relaxation": {"source": "a calculated one from the Alexandria database", "space_group": "C2/m", "cell": {"a": 10.512, "b": 3.912, "c": 8.473, "beta": 100.36}, "sites": [["Pb", "2a", 0, 0, 0], ["Pu", "2c", 0, 0, 0.5], ["H", "4i", 0.2483, 0, 0.8435], ["F", "4i", 0.1002, 0, 0.3067], ["F", "4i", 0.1481, 0, 0.7788], ["F", "4i", 0.3521, 0, 0.9325], ["F", "4i", 0.3854, 0, 0.4453]]}}, "notes_on_the_results": {"notes": ["DFT reaches this structure both by itself and after a learned potential has taken the relaxation's first steps. No distortion of lower symmetry was looked for, except any that an order of spins or orbitals brings, so the crystal may be unstable against one.", "The crystal's relaxation moved far from the starting structure.", "Through its 8 F, Pb shares edges with 2 Pb and 2 Pu. Through its 8 F, Pu shares edges with 2 Pb and 2 Pu.", "The formation energy is relative to fcc Pb, distorted δ-Pu (not its usual form, antiferromagnetic in r²SCAN, unlike the real metal), H₂ molecules and F₂ molecules.", "The magnetic order is undecided, since the lowest states are too close to rank with confidence.", "The gap depends on the order: in r²SCAN and on the same k-points, another state, with opposed spins and no net moment, has a gap that is 0.08 eV wider.", "The band gap is indirect, from the zone-boundary point k = (1, 0, −0.5) to the zone-boundary point k = (0.5, 0.5, 0). Both edges of the gap belong to the majority spin. The least direct gap within one spin lies at the zone-boundary point k = (0.5, 0.5, −0.5). r²SCAN puts the filled 5f levels of plutonium too high and the empty ones too low, so the real gap may be much wider than r²SCAN's, as it was by 1.5 to 2 eV in our tests of three dioxides. Here k is in the reciprocal axes of the conventional cell.", "A run with spin–orbit coupling can settle in several states, so it was started both afresh and from the saved density of a run without the coupling. The start from the density gives the values with the coupling, since it ended 46 meV per Pu atom below the fresh start, which had a gap of 1.04 eV. These starts can't rule out a still lower state. Each run that read the density was on the DFT code, and its time includes a repeat of the run that saved it."]}, "run_times": {"relaxation_and_ground_state": ["The learned potential PET-OMat, first guess at the structure, which DFT may not use (12 atoms): 9 s on 4 vCPUs (AMD EPYC).", "r²SCAN single point, 7 runs (spin-polarised): from 9 s (12 atoms, 60 k-points, light settings) to 24 s (24 atoms, 30 k-points, light settings) on 4 vCPUs (AMD EPYC), summing to 95 s.", "r²SCAN single point, 9 runs (spin-polarised, light settings): from 9 s (24 atoms, 96 k-points) to 58 s (48 atoms, 32 k-points) on 16 vCPUs, summing to 3.0 min.", "r²SCAN relaxation, 9 runs (spin-polarised): from 19 s (12 atoms, 60 k-points, 2 steps) to 5.4 min (12 atoms, 60 k-points, 19 steps) on 16 vCPUs, summing to 10 min.", "r²SCAN relaxation, unconverged, 2 runs (spin-polarised, 30 steps): 1.9 min (12 atoms, 60 k-points) and 2.6 min (24 atoms, 30 k-points) on 16 vCPUs.", "r²SCAN single point with band energies, 2 runs (12 atoms, 240 k-points, spin-polarised): 31 s (bands at 58 k-points) and 42 s (bands at 117 k-points) on 16 vCPUs (Intel Xeon).", "r²SCAN single point with band energies (12 atoms, 45 k-points, bands at 16 k-points, spin-polarised): 13 s on 4 vCPUs (AMD EPYC).", "r²SCAN+SOC single point with band energies, 2 runs (12 atoms, 45 k-points): 42 s (bands at 16 k-points) and 90 s (with a search for the band edges over many further k-points) on 16 vCPUs.", "r²SCAN+SOC single point with band energies, 2 runs (12 atoms, 45 k-points): 2.1 min (bands at 16 k-points) and 8.2 min (with a search for the band edges over many further k-points) on 4 vCPUs (Intel Xeon).", "Together these used 6.4 vCPU-hours."]}}